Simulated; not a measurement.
{"formula": "Li2GeO3", "space_group": "Cmc2_1", "property": "electric field gradients and quadrupole couplings", "method": {"name": "r²SCAN", "program": "dft", "known_error": "In our tests on 74 crystals, 83 quadrupole couplings of various elements lay typically 10% from the measured ones, and within 25% four times in five, though small ones can be far off."}, "notes": ["The gradients are for atoms at rest. Vzz is the tensor's principal value of largest size. A coupling is the size of eQVzz/h, for the isotope's tabulated quadrupole moment Q (Stone, IAEA, INDC(NDS)-0833, 2021). A site's number counts its element's sites in the structure's order.", "The remaining notes are on the crystal's structure and ground state.", "The gap in r²SCAN is typically 20 to 30% too narrow, by our tests."], "caution": "Some of these results are doubtful; see the notes after them.", "values": {"sites": {"Li": {"Vzz_1e21_V_per_m2": 0.171, "asymmetry": 0.41, "Vzz_axis": "towards a neighbouring O", "isotope": "7Li", "quadrupole_coupling_size_MHz": 0.166, "highest_NQR_line_MHz": 0.085}, "Ge": {"Vzz_1e21_V_per_m2": -12.4, "asymmetry": 0.68, "isotope": "73Ge", "quadrupole_coupling_size_MHz": 58.6, "highest_NQR_line_MHz": 9.4}, "O1": {"Vzz_1e21_V_per_m2": 9.15, "asymmetry": 0.88, "isotope": "17O", "quadrupole_coupling_size_MHz": 5.67, "highest_NQR_line_MHz": 1.53}, "O2": {"Vzz_1e21_V_per_m2": 9.94, "asymmetry": 0.03, "isotope": "17O", "quadrupole_coupling_size_MHz": 6.15, "highest_NQR_line_MHz": 1.85}}}, "structure": {"cell": {"a": 9.583, "b": 5.449, "c": 4.852}, "sites": [["Li", "8b", 0.1755, 0.158, 0], ["Ge", "4a", 0, 0.3209, 0.4912], ["O", "4a", 0, 0.3655, 0.8621], ["O", "8b", 0.1532, 0.1813, 0.3974]], "relaxed_in": "r²SCAN", "starting_structure": "a measured one from the Crystallography Open Database"}, "ground_state": {"method": "r²SCAN", "program": "dft", "energy_above_hull_meV_per_atom": 5, "magnetic_order": "none"}, "notes_on_the_results": {"notes": ["Where the asymmetry is near 1, Vzz's sign and axis say little.", "The remaining notes are on the crystal's structure and ground state.", "The crystal lies 5 meV per atom above another structure of this formula, one built by analogy with a form of Li₂SnO₃, in space group C2/c."]}, "run_times": {"this_property": ["r²SCAN single point with electric field gradients (12 atoms, 300 k-points): 9 s on 4 vCPUs (AMD EPYC)."]}}